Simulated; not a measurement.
{"formula": "YAsTe", "space_group": "Pnma", "property": "lattice thermal conductivity", "of": {"temperature_K": 300}, "method": {"name": "the phonons' Boltzmann equation with three-phonon, four-phonon and isotope scattering, and wave-like tunnelling between branches, on forces from r²SCAN+rVV10", "program": "The DFT code, phono3py 4.13 and FourPhonon 1.3, with our own scripts for the force constants", "known_error": "In our test of r²SCAN near 300 K on 44 crystals that are bonded in three dimensions, it lay typically 13% above single crystals' measured values and 50% above polycrystals', and one in ten was off by a factor of 2."}, "notes": ["The crystal is taken as perfectly ordered, and any mixing of its elements on one kind of site, as in a solid solution, would usually lower the conductivity, and greatly if their masses differ widely.", "The conductivity is a mean over directions, for the perfect lattice as it is at 0 K, whether or not that survives to this temperature.", "The force constants were fitted to the forces in 118 randomly displaced supercells, with Born charges found by perturbation theory with r²SCAN.", "The strongest bonds set the cubic forces' share, which says little of a loosely held atom.", "The carriers' medians are weighted by the heat that each mode carries, and that of the free path needn't be the product of the other two. These medians follow whichever modes still carry the heat, so more scattering can raise them.", "Branches are counted from the lowest at each wavevector.", "The phonons' mesh has 735 wavevectors, and a listed mode's share of the heat is that of all its equivalent wavevectors together. The modes nearest Γ also stand for the longer waves that the mesh misses, so their shares, and those of the lowest frequencies, depend on the mesh.", "Tunnelling between branches is in the conductivity, and is left out of the shares of the heat and of the medians.", "Wavevectors q are in the reciprocal axes of the conventional cell.", "The values leave out spin–orbit coupling."], "caution": "The crystal's structure or ground state is in some doubt; see the notes after the results.", "structure": {"cell": {"a": 7.527, "b": 4.043, "c": 9.901}, "sites": [["Y", "4c", 0.2308, 0.25, 0.1587], ["As", "4c", 0.096, 0.25, 0.4607], ["Te", "4c", 0.085, 0.25, 0.8516]], "relaxed_in": "r²SCAN+rVV10", "starting_structure": "a calculated one, made by putting other elements into a structure from the Materials Project or the Crystallography Open Database and relaxing it with the learned potential PET-OMat"}, "values": {"conductivity_W_per_m_K": 5.6, "conductivity_by_axis_W_per_m_K": {"a": 5.3, "b": 7.2, "c": 4.2}, "isotopically_pure_conductivity_W_per_m_K": 5.7, "conductivity_in_100_nm_grains_W_per_m_K": 3.9, "conductivity_by_axis_within_one_100_nm_grain_W_per_m_K": {"a": 3.6, "b": 5.2, "c": 2.9}, "frequency_below_which_heat_is_carried_in_100_nm_grains_cm-1": {"50%": 74, "90%": 140}, "percent_of_heat_by_the_lowest_three_branches_in_100_nm_grains": 48, "lattice_thermal_diffusivity_mm2_per_s": 3.5, "isochoric_heat_capacity_MJ_per_m3_K": 1.59, "heat_carriers": {"median_free_path_nm": 29, "median_speed_km_per_s": 2.3, "median_lifetime_ps": 12, "percent_of_heat_capacity_that_carries_half_the_heat": 2.4}, "frequency_below_which_heat_is_carried_cm-1": {"50%": 60, "90%": 128}, "percent_of_heat_by_frequency_cm-1": {"0 to 20": 5, "20 to 40": 23, "40 to 60": 21, "60 to 80": 18, "80 to 100": 12, "100 to 120": 9, "120 to 140": 5, "140 to 160": 4, "over 160": 3}, "percent_of_heat_by_branch": {"1": 22, "2": 15, "3": 23, "4": 4, "5": 5, "6": 2, "7 to 36": 28}, "modes_that_carry_the_most_heat": [{"branch": 3, "at": "q = (0, 1/15, 0)", "equivalent_wavevectors": 2, "frequency_cm-1": 25, "speed_km_per_s": 4.5, "lifetime_ps": 110, "percent_of_heat": 2.8}, {"branch": 3, "at": "q = (1/7, 0, 0)", "equivalent_wavevectors": 2, "frequency_cm-1": 27, "speed_km_per_s": 4.3, "lifetime_ps": 86, "percent_of_heat": 2.4}, {"branch": 3, "at": "q = (0, 1/15, 1/7)", "equivalent_wavevectors": 4, "frequency_cm-1": 33, "speed_km_per_s": 4.4, "lifetime_ps": 46, "percent_of_heat": 1.8}, {"branch": 3, "at": "q = (1/7, 0, 1/7)", "equivalent_wavevectors": 4, "frequency_cm-1": 34, "speed_km_per_s": 4.2, "lifetime_ps": 43, "percent_of_heat": 1.8}, {"branch": 1, "at": "q = (1/7, 1/15, 1/7)", "equivalent_wavevectors": 8, "frequency_cm-1": 23, "speed_km_per_s": 2.4, "lifetime_ps": 68, "percent_of_heat": 1.5}, {"branch": 3, "at": "q = (1/7, 1/15, 1/7)", "equivalent_wavevectors": 8, "frequency_cm-1": 45, "speed_km_per_s": 4.5, "lifetime_ps": 18, "percent_of_heat": 1.4}, {"branch": 1, "at": "q = (1/7, 1/15, 0)", "equivalent_wavevectors": 4, "frequency_cm-1": 20, "speed_km_per_s": 2.4, "lifetime_ps": 100, "percent_of_heat": 1.4}, {"branch": 3, "at": "q = (0, 0, 1/7)", "equivalent_wavevectors": 2, "frequency_cm-1": 21, "speed_km_per_s": 4.4, "lifetime_ps": 65, "percent_of_heat": 1.3}], "heat_capacity_weighted_anharmonic_linewidth_percent_of_frequency": 0.74, "cubic_forces_at_classical_thermal_displacements_percent_of_harmonic": 16, "four_phonon_percent_of_heat_carrying_phonons_scattering": 5, "tunnelling_percent_of_conductivity": 2}, "ground_state": {"method": "r²SCAN+rVV10", "program": "dft", "energy_above_hull_meV_per_atom": 0, "magnetic_order": "none"}, "notes_on_the_results": {"notes": ["The conductivity would be 6% higher without four-phonon scattering, and 1% lower in the relaxation-time approximation.", "Our own correction for the longest sound waves, which phono3py's mesh samples poorly, gives 9% of the conductivity.", "The grains' walls are taken to scatter every phonon. The conductivity in grains includes 0.13 W/(m K) of tunnelling, which was calculated again with the walls' scattering added to the modes' widths. The values by axis within one grain include tunnelling.", "By the fitted force constants, the lowest optical mode at Γ is 73 cm⁻¹, moving the atoms mostly along b, with 57% of its kinetic energy on Te and 43% on Y; and the lowest mode of the waves that double the cell, at q = (0, 0, 1/2), is 42 cm⁻¹, moving the atoms mostly along a, with 44% of its kinetic energy on Te, 30% on Y and 25% on As. A mode can be low because its atoms are heavy, so these shares needn't show which atom is held most loosely.", "A separate calculation of its harmonic spectrum, by frozen waves, found no imaginary mode at its own wavevectors.", "The remaining notes are on the crystal's structure and ground state.", "In r²SCAN+rVV10, a gap as narrow as this crystal's is often half the real one, or less."]}, "run_times": {"this_property": ["Drawing of randomly displaced supercells: 2 s on 4 vCPUs (AMD EPYC).", "r²SCAN+rVV10 single point, 122 runs: from 7 s (36 atoms, 2×2×2 k-mesh) to 75 s (60 atoms, 2×2×2 k-mesh) on 16 vCPUs, summing to 53 min.", "r²SCAN DFPT permittivity and Born charges with their ground state (12 atoms, 126 k-points, 350-point k-mesh for the density and further k-points of its own for the field's response): 3.5 min on 16 vCPUs (Intel Xeon).", "phono3py and FourPhonon, phonon Boltzmann transport with three-phonon scattering and randomly sampled four-phonon processes, after a fit of force constants to given forces (12 atoms, 735 three-phonon q-points): 4.4 min on 16 vCPUs (AMD EPYC).", "Together these used 16 vCPU-hours."]}}